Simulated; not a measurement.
{"formula": "Mg6Ga12Sn", "space_group": "R-3", "property": "Bader charges", "method": {"name": "r²SCAN, with Bader's analysis of the density", "program": "our DFT code", "known_error": "In our tests on over 100 crystals, our DFT code's and VASP's mean charges of an element differed by 0.01 e in the median, and by about 0.3 e at most, in perchlorates, where our DFT code's match a calculation with all the electrons."}, "notes": ["Sites are numbered by element in the order of the structure's list, and are given only where an element's atoms differ by 0.05 e or more.", "A Bader charge is not an oxidation state: in a salt it's usually smaller, and in an alloy it also counts how the atoms share the space.", "Our own script averages the atoms' charges, and gives any maximum of the density on a bond between two like atoms of a non-metal or metalloid to those atoms.", "Electrons between the atoms, as in an electride, count as an atom's unless the density has a maximum there.", "The values leave out spin–orbit coupling.", "The remaining notes are on the crystal's structure and ground state.", "r²SCAN puts grey tin, the reference for Sn, about 0.1 eV per atom too far below white tin, the metal (against the real difference in Mehl et al., arXiv:2010.07168). So a metal's formation energy can be about 0.1 eV too high for each Sn atom, as our fit to measured intermetallics also finds, with a wide scatter. That changes its energy above the hull only where elemental Sn is a competing phase."], "values": {"mean_charges_e": {"Mg": 1.52, "Ga": -0.72, "Sn": -0.45}, "charges_of_unlike_sites_e": {"Ga1": -0.53, "Ga2": -0.92}, "mean_basin_volumes_Å3": {"Mg": 7.5, "Ga": 25.2, "Sn": 28.3}}, "structure": {"cell": {"a": 11.603, "c": 9.668}, "sites": [["Mg", "18f", 0.0359, 0.46, 0.7718], ["Ga", "18f", 0.0543, 0.1555, 0.3774], ["Ga", "18f", 0.0662, 0.2226, 0.8033], ["Sn", "3a", 0, 0, 0]], "relaxed_in": "r²SCAN", "starting_structure": "a calculated one from the Alexandria database"}, "ground_state": {"method": "r²SCAN", "program": "our DFT code", "energy_above_hull_meV_per_atom": 132, "magnetic_order": "none"}, "run_times": {"this_property": ["Our DFT code, r²SCAN single point with Bader charges (19 atoms, 275 k-points): 35 s on 16 vCPUs (Intel Xeon)."]}}